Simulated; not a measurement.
{"guest": "C", "face": "NiSi(111)", "about": "C on the face and between the atoms under it. That bears on whether it gathers at the face of a growing film of NiSi, or is buried in it. The face was cut from the crystal with a = 5.16, b = 3.36, c = 5.60 Å, with Ni and Si outermost.", "coverage": "1 C atom in the cell, or 1.3 on each nm²", "method": "Plane-wave PAW DFT in VASP 6.6.1, with its usual datasets at 450 eV. rev-vdW-DF2 made the structures, from the proposals of the learned potential PET-MAD. RPBE, BEEF-vdW and r²SCAN+rVV10 are single points on those, with all lengths scaled to each one's own lattice. The face is an ideal one, in a small cell with no other defect, and energies are electronic unless they say otherwise. The slab is Ni36Si40, 10.7 Å thick with its lowest 26 atoms held, in a cell of 0.77 nm² by 24.3 Å. Its k-mesh is 2×3 shifted for structures and 4×5 shifted for energies, which are extrapolated from a Gaussian smearing of 0.2 eV, and have a dipole correction. The slab's runs have no spin, and each state was tested for a magnet from one start in rev-vdW-DF2. As the clean slab relaxed, an atom moved by 0.33 Å from the ideal cut. Against rev-vdW-DF2's, lengths are +1.0% in RPBE, +0.5% in BEEF-vdW, -0.8% in r²SCAN+rVV10. A depth is measured from the surface that a ball of radius 4 Å traces as it rolls over the film's nuclei. An atom is on the face where that is negative, shallow down to 2.15 Å, and deep from there to 4.3 Å.", "search": "PET-MAD relaxed 224 starts of the atom, on the face and under it, and found 43 minima that leave the other atoms on their sites. DFT relaxed the lowest few of each zone, and also started in up to three shallow holes where PET-MAD has no minimum. A zone's state is the lowest that ended there. Any structure in which whole planes of the film had slid was set aside, even if lower, since these values are for the unfaulted film. PET-MAD then tried 96 bands between near minima, and 48 pushes of the atom. A top is the highest saddle that DFT converged on the lowest route that was found between two states, and was followed down on both sides. A route may begin at any site on the face whose depth is less than −0.8 Å, since moves along the face are taken to be easier. A lower state or route may exist, and a hop this near the face needn't have the bulk's barrier. Last, as a test, each buried state with a film atom over 0.6 Å off its clean site was shaken at random, by about 0.08 Å an atom, and relaxed again. One such shake can miss an unstable state.", "known_errors": ["Our check against measurements, mostly quoted ones, had only lone atoms in pure metals, with no halogen and only two on a lattice site. It added the interstitials' zero-point energies. For the deepest H's energy against the enthalpy of solution in the bulk, in 14 cases (H), rev-vdW-DF2 was off by a mean 0.11 eV (24% of their mean size), and by 21% in the changes between them, which met our mark. The first figure is 42% in RPBE, 52% in BEEF-vdW and 23% in r²SCAN+rVV10. For the face's state against the deepest, beside the enthalpy of segregation, in 15 cases (C, S, Si and H), rev-vdW-DF2 was off by a mean 0.29 eV (23% of their mean size), and by 56% in the changes between them, which missed our mark. The first figure is 25% in RPBE, 25% in BEEF-vdW and 30% in r²SCAN+rVV10. Those on a lattice site were off by 0.70 eV (50%) and 0.75 eV (79%), against measurements that we had marked beforehand as weak.", "For the barriers against measured ones, most of which are of diffusion in the bulk and were set beside the inner hop's, in 15 cases (C, H, N and O), rev-vdW-DF2 was off by a mean 0.24 eV (18% of their mean size), and by 34% in the changes between them, which missed our mark. The first figure is 17% in RPBE, 19% in BEEF-vdW and 19% in r²SCAN+rVV10.", "In random samples, the differences between a case's states and tops moved by a mean 0.01 eV (1% of their mean size) and at most 0.10 eV, in 174 cases, with two more k-points each way in rev-vdW-DF2. Lone atoms' formation energies then moved by a mean 0.01 eV (1% of their mean size) and at most 0.14 eV, in 171 cases. The Bader charges' grid wasn't tested.", "Our DFT code, a second code with its own datasets, differed on the energies between states and tops by a mean 0.02 eV (1% of their mean size) and at most 0.14 eV, in 122 cases, and in r²SCAN+rVV10 by a mean 0.02 eV (1% of their mean size) and at most 0.15 eV, in 122 cases. It didn't repeat the formation energies.", "On lattice sites, a larger slab moved those differences in rev-vdW-DF2 by a mean 0.11 eV (13% of their mean size) and at most 0.53 eV, in 18 cases, and the formation energies by a mean 0.09 eV (5% of their mean size) and at most 0.59 eV, in 20 cases.", "Between the atoms, a larger slab moved those differences in rev-vdW-DF2 by a mean 0.08 eV (4% of their mean size) and at most 0.37 eV, in 9 cases, and the formation energies by a mean 0.05 eV (4% of their mean size) and at most 0.20 eV, in 9 cases.", "With three times the starts, on the same potential, 1 of 119 states and 1 of 15 tops were new or over 0.05 eV lower."], "states": {"on the face": {"formation_energy_eV": {"from": "CH4 less 2 H2, in the gas", "rev-vdW-DF2": 1.97, "RPBE": 2.21, "BEEF-vdW": 1.93, "r²SCAN+rVV10": 2.03, "range": "0.28 eV, 14% of their mean size", "signs": "agree"}, "in_rev-vdW-DF2": {"depth_Å": -0.91, "height_over_the_clean_face's_outermost_atoms_Å": 0.32, "nearest_neighbours_Å": {"Si": [1.84, 1.85, 1.9], "Ni": [2.16]}, "bader_charge_e": -2.1, "largest_move_of_a_film_atom_Å": 0.51, "strain_energy_of_the_film_without_its_guests_on_the_structures_mesh_eV": 0.72, "wavenumbers_cm-1": "424 611 707", "it_and_its_neighbours_Å": "C 0.00 0.00 0.32; Si 1.06 1.42 -0.20; Si -1.73 0.24 -0.31; Si 0.35 -1.82 -0.09; Ni 0.14 -0.31 -1.81"}}, "shallow": {"formation_energy_eV": {"from": "CH4 less 2 H2, in the gas", "rev-vdW-DF2": 2.88, "RPBE": 3.26, "BEEF-vdW": 2.99, "r²SCAN+rVV10": 3.02, "range": "0.38 eV, 13% of their mean size", "signs": "agree"}, "energy_over_that_on_the_face_eV": {"rev-vdW-DF2": 0.91, "RPBE": 1.04, "BEEF-vdW": 1.06, "r²SCAN+rVV10": 0.99, "range": "0.15 eV, 15% of their mean size", "signs": "agree"}, "in_rev-vdW-DF2": {"depth_Å": 0.4, "height_over_the_clean_face's_outermost_atoms_Å": -0.6, "nearest_neighbours_Å": {"Si": [1.89], "Ni": [2.01, 2.01, 2.02, 2.28]}, "bader_charge_e": -1.21, "largest_move_of_a_film_atom_Å": 1.49, "strain_energy_of_the_film_without_its_guests_on_the_structures_mesh_eV": 1.37, "wavenumbers_cm-1": "228 454 624", "it_and_its_neighbours_Å": "C 0.00 0.00 -0.60; Si 1.25 -0.22 0.80; Ni 0.03 -2.00 -0.40; Ni -1.95 -0.51 -0.61; Ni -0.96 1.63 -1.30; Ni 1.92 -0.68 -1.63"}}, "deep": {"formation_energy_eV": {"from": "CH4 less 2 H2, in the gas", "rev-vdW-DF2": 3.26, "RPBE": 3.67, "BEEF-vdW": 3.45, "r²SCAN+rVV10": 3.5, "range": "0.41 eV, 12% of their mean size", "signs": "agree"}, "energy_over_that_on_the_face_eV": {"rev-vdW-DF2": 1.29, "RPBE": 1.45, "BEEF-vdW": 1.51, "r²SCAN+rVV10": 1.48, "range": "0.22 eV, 15% of their mean size", "signs": "agree"}, "in_rev-vdW-DF2": {"depth_Å": 2.4, "height_over_the_clean_face's_outermost_atoms_Å": -2.82, "nearest_neighbours_Å": {"Si": [1.85, 1.91, 2.12], "Ni": [1.96, 2.02, 2.09]}, "bader_charge_e": -1.93, "largest_move_of_a_film_atom_Å": 0.71, "strain_energy_of_the_film_without_its_guests_on_the_structures_mesh_eV": 1.03, "wavenumbers_cm-1": "487 565 705", "it_and_its_neighbours_Å": "C 0.00 0.00 -2.82; Si -1.00 -1.45 -2.25; Si -0.55 1.82 -2.79; Ni 0.71 -1.28 -4.12; Ni 0.77 0.51 -1.03; Ni -1.56 0.16 -4.20; Si 2.08 0.36 -3.00"}}}, "barriers": {"rates": "By transition-state theory for one atom, at kT/h over the highest in free energy of the top and the two states, with no tunnelling or count of equivalent paths. Only that atom vibrates, harmonically and as in rev-vdW-DF2, with modes under 50 cm⁻¹ raised to that. At a top it has the two modes across its own motion.", "°C": [200, 300, 400], "from the face to the shallow state": {"route": "PET-MAD's route has 1 saddle. DFT tried the tops of 3 routes.", "inward": {"barrier_eV": {"rev-vdW-DF2": 1.63, "RPBE": 1.74, "BEEF-vdW": 1.77, "r²SCAN+rVV10": 1.77, "range": "0.14 eV, 8% of their mean size"}, "rev-vdW-DF2_zero_point_change_to_the_top_eV": -0.05, "rev-vdW-DF2_prefactor_at_300_°C_per_s": "1.1e+13", "log10_rate_constant_per_s": {"rev-vdW-DF2": [-3.9, -0.9, 1.2], "RPBE": [-5.1, -1.9, 0.4], "BEEF-vdW": [-5.5, -2.2, 0.1], "r²SCAN+rVV10": [-5.4, -2.1, 0.2], "range": [1.6, 1.3, 1.1]}}, "outward": {"barrier_eV": {"rev-vdW-DF2": 0.72, "RPBE": 0.69, "BEEF-vdW": 0.71, "r²SCAN+rVV10": 0.78, "range": "0.09 eV, 12% of their mean size"}, "rev-vdW-DF2_zero_point_change_to_the_top_eV": -0.02, "rev-vdW-DF2_prefactor_at_300_°C_per_s": "5.8e+12", "log10_rate_constant_per_s": {"rev-vdW-DF2": [5.2, 6.6, 7.5], "RPBE": [5.5, 6.8, 7.7], "BEEF-vdW": [5.3, 6.6, 7.6], "r²SCAN+rVV10": [4.6, 6.1, 7.1], "range": [0.9, 0.7, 0.6]}}, "top_in_rev-vdW-DF2": {"depth_Å": -0.28, "height_over_the_clean_face's_outermost_atoms_Å": 0.01, "nearest_neighbours_Å": {"Ni": [1.86, 1.97], "Si": [1.87, 2.29]}, "bader_charge_e": -1.21, "largest_move_of_a_film_atom_Å": 1.1, "strain_energy_of_the_film_without_its_guests_on_the_structures_mesh_eV": 1.27, "wavenumbers_cm-1": "369 645", "it_and_its_neighbours_Å": "C 0.00 0.00 0.01; Ni -1.44 -0.90 -0.74; Si 1.74 -0.43 0.56; Ni -0.27 1.37 -1.38; Si -1.95 1.17 0.28"}, "minima_on_its_two_sides_in_rev-vdW-DF2": {"outer": {"is": "on the face", "depth_Å": -0.77, "eV_against_the_top_on_the_structures_mesh": -0.81}, "inner": {"is": "with one of the film's atoms moved by over 1.5 Å", "depth_Å": 0.36, "eV_against_the_top_on_the_structures_mesh": -0.7}}}, "from the shallow state to the deep state": {"route": "PET-MAD's route has 7 saddles, of which DFT tried the highest 4. DFT tried the tops of 3 routes.", "inward": {"no_single_barrier_or_rate": "In rev-vdW-DF2 on the structures' mesh, the route passes a minimum 0.93 eV under this state, at a depth of -0.9 Å, from which it has to climb 2.04 eV. That minimum would hold the atom, and the top's height wouldn't give the time that this way takes.", "top_over_this_state_eV": {"rev-vdW-DF2": 1.15, "RPBE": 1.18, "BEEF-vdW": 1.24, "r²SCAN+rVV10": 1.34, "range": "0.19 eV, 15% of their mean size"}}, "outward": {"no_single_barrier_or_rate": "In rev-vdW-DF2 on the structures' mesh, the route passes a minimum 1.31 eV under this state, at a depth of -0.9 Å, from which it has to climb 1.63 eV. That minimum would hold the atom, and the top's height wouldn't give the time that this way takes.", "top_over_this_state_eV": {"rev-vdW-DF2": 0.76, "RPBE": 0.77, "BEEF-vdW": 0.79, "r²SCAN+rVV10": 0.85, "range": "0.09 eV, 11% of their mean size"}}, "top_in_rev-vdW-DF2": {"depth_Å": 1.94, "height_over_the_clean_face's_outermost_atoms_Å": -2.45, "nearest_neighbours_Å": {"Si": [1.85, 1.86], "Ni": [1.9, 2.22]}, "bader_charge_e": -1.67, "largest_move_of_a_film_atom_Å": 1.1, "strain_energy_of_the_film_without_its_guests_on_the_structures_mesh_eV": 1.71, "wavenumbers_cm-1": "565 716", "it_and_its_neighbours_Å": "C 0.00 0.00 -2.45; Si -1.34 1.17 -2.97; Si 1.72 -0.36 -3.08; Ni 0.21 -0.42 -0.61; Ni 1.01 1.96 -2.64"}, "minima_on_its_two_sides_in_rev-vdW-DF2": {"outer": {"is": "shallow", "depth_Å": 1.46, "eV_against_the_top_on_the_structures_mesh": -0.33}, "inner": {"is": "deep", "depth_Å": 2.4, "eV_against_the_top_on_the_structures_mesh": -0.73}}}}, "notes_on_the_results": {"doubts": ["The shallow state has one of the film's atoms 1.5 Å off its site, so its energy includes that rearrangement."]}, "run_times": ["rev-vdW-DF2 single points on a crystal at several volumes in VASP (8 atoms): 1,259 s on 16 vCPUs (AMD EPYC).", "RPBE single points on a crystal at several volumes in VASP (8 atoms): 200 s on 16 vCPUs (AMD EPYC).", "BEEF-vdW single points on a crystal at several volumes in VASP (8 atoms): 592 s on 16 vCPUs (AMD EPYC).", "r²SCAN+rVV10 single points on a crystal at several volumes in VASP (8 atoms): 719 s on 16 vCPUs (AMD EPYC).", "a search with the learned potential PET-MAD, 6 runs (76 to 77 atoms): 22 to 6,649 s each on 16 vCPUs (AMD EPYC, Intel Xeon).", "rev-vdW-DF2 relaxation of a slab in VASP, with the learned potential PET-MAD choosing the steps, 17 runs (76 to 77 atoms): 357 to 1,661 s each on 16 vCPUs (AMD EPYC, Intel Xeon).", "rev-vdW-DF2 single point on a slab in VASP, with Bader's charges by critic2, 7 runs (76 to 77 atoms): 525 to 1,010 s each on 16 vCPUs (AMD EPYC).", "RPBE, BEEF-vdW and r²SCAN+rVV10 single points on a slab in VASP, 6 runs (76 to 77 atoms): 2,514 to 5,493 s each on 16 vCPUs (AMD EPYC, Intel Xeon).", "rev-vdW-DF2 test for spin in VASP (76 atoms): 4,757 s on 16 vCPUs (AMD EPYC).", "rev-vdW-DF2 test for spin, force constants of a guest, and single point without it in VASP, 5 runs (77 atoms): 1,908 to 5,905 s each on 16 vCPUs (AMD EPYC, Intel Xeon).", "rev-vdW-DF2 search for a saddle in VASP, with the learned potential PET-MAD choosing the steps, 12 runs (77 atoms): 765 to 1,945 s each on 16 vCPUs (AMD EPYC, Intel Xeon).", "rev-vdW-DF2 relaxations from a saddle's two sides in VASP, with the learned potential PET-MAD choosing the steps, 3 runs (77 atoms): 1,459 to 3,513 s each on 16 vCPUs (AMD EPYC).", "rev-vdW-DF2 relaxation of a molecule, and its single points in four functionals, in VASP, 2 runs (2 to 5 atoms): 132 to 153 s each on 16 vCPUs (AMD EPYC)."]}